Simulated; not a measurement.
{"formula": "(NH4)2VOF4", "space_group": "Pna2_1", "property": "magnetic ground state among collinear orders", "method": {"name": "r²SCAN+U+rVV10 (U = 1 eV on V)", "program": "dft", "known_error": "On oxides and halides with a U in our tests, it told rightly whether a magnet has a net moment or is an antiferromagnet in 158 of 184, missed measured ordered moments by 0.3 μB on average, and gave an order to 10 of 11 that really have none. Its competing phases and elements may have used one too. Put on one zero, their energies agreed within 0.13 meV per atom in nine of ten, but about one magnetic run in fifty ended in another state."}, "notes": ["The moments are spins alone, and a site's is that within a sphere whose radius is about 0.4 of its atom's shortest bond.", "A U can give moments to a compound with one d electron that really has none, as it does the metal SrVO₃, and VO₂, whose ions really pair."], "caution": "Some of these results are doubtful; see the notes after them.", "structure": {"cell": {"a": 7.562, "b": 11.701, "c": 5.7}, "sites": [["N", "4a", 0.0079, 0.233, 0], ["N", "4a", 0.1599, 0.4103, 0.4927], ["H", "4a", 0.0259, 0.7784, 0.6734], ["H", "4a", 0.0384, 0.1555, 0.9281], ["H", "4a", 0.0483, 0.3685, 0.5475], ["H", "4a", 0.092, 0.7282, 0.4069], ["H", "4a", 0.1138, 0.2876, -0.0068], ["H", "4a", 0.1531, 0.4236, 0.3149], ["H", "4a", 0.1735, 0.488, 0.5783], ["H", "4a", 0.2286, 0.8621, 1.0232], ["V", "4a", 0.1683, 0.0709, 0.5145], ["O", "4a", 0.2006, 0.6333, 0.1984], ["F", "4a", -0.0028, 0.1898, 0.4701], ["F", "4a", 0.0055, 1.0112, 0.7554], ["F", "4a", 0.2118, 0.6107, 0.7331], ["F", "4a", 0.221, 0.4229, 1.0037]], "relaxed_in": "r²SCAN+U+rVV10 (U = 1 eV on V)", "starting_structure": "a calculated one from the Materials Project"}, "values": {"magnetic_order": "ferromagnetic", "kind_of_order_is_decided_in_this_method": false, "net_moment_μB_per_formula_unit": 1.0, "magnetisation_T": 0.092, "site_moments_μB": {"V": 0.73, "O": -0.11}, "list_of_orders": [{"order": "parallel spins", "energy_meV_per_magnetic_atom": 0}, {"order": "spins opposed in none of the V–V pairs at 4.17 Å and all at 5.65 Å", "energy_meV_per_magnetic_atom": 0.0}, {"order": "spins opposed in none of the V–V pairs at 4.17 Å and half at 5.65 Å", "energy_meV_per_magnetic_atom": 0.0}, {"order": "spins opposed in half of the V–V pairs at 4.17 Å and half at 5.65 Å", "energy_meV_per_magnetic_atom": 0.2}, {"order": "spins opposed in all of the V–V pairs at 4.17 Å and half at 5.65 Å", "energy_meV_per_magnetic_atom": 0.4}]}, "ground_state": {"method": "r²SCAN+U+rVV10", "program": "dft", "energy_above_hull_meV_per_atom": 8}, "notes_on_the_results": {"notes": ["By their coarse meshes of k-points, the list's energies can be several meV off.", "The lowest orders that were compared lie within 1 meV per magnetic atom of each other, so in this method the crystal would order only below about 10 K, if at all, unless other pairs of spins couple more strongly.", "The magnetic order is undecided, since the lowest states are too close to rank with confidence. One of them has opposed spins and no net moment, and the values are for another.", "This is the lowest state found from 13 collinear starts. The list's distances and energies, per V, are from rougher runs with fewer k-points, on the structure relaxed from parallel spins. With the full k-points, and relaxed only where that promised a gain, the best other state lies within 0.1 meV per V of it. In the rougher runs, an opposed order at +0.5 meV per V has a gap in r²SCAN+U+rVV10 that is 0.12 eV wider than parallel spins'. The list leaves out further states, from +0.3 up.", "The electrons with a U may settle in several states, and this is the lowest that a search found in this cell."]}}